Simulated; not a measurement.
{"formula": "MnRhGeO6", "space_group": "P4_2nm", "property": "relaxed structure and formation energy", "method": {"name": "r²SCAN+U (U = 1.7 eV on Mn)", "program": "dft", "known_error": "On oxides and halides with a U in our tests, it missed measured formation enthalpies by 0.03 eV per atom and volumes by 1% on average. Its competing phases and elements may have used any of our builds. Put on one zero, their energies agreed within 0.13 meV per atom in nine of ten, but about one magnetic run in fifty ended in another state."}, "notes": ["A learned potential took the relaxation's first steps, and DFT finished it. No distortion of lower symmetry was looked for, except any that an order of spins or orbitals brings, so the crystal may be unstable against one.", "The hull is built from a list of measured and predicted phases of these elements, in the same method. Most of those were relaxed by a learned potential and then loosely by DFT, which in a few left the potential's cell as it was.", "The energies of the metals with a U, and of O₂, F₂ and Cl₂, each have a shift that is fitted to measured formation enthalpies.", "A label such as O1 counts that element's sites, in the structure's order.", "Our list of phases has no other structure of this formula, so none was compared.", "The calculation leaves out spin–orbit coupling, which is strong on Rh, and can change or remove the moments, and with them the order and any gap.", "r²SCAN+U can choose the wrong magnetic order, or give one to a crystal that really has none."], "caution": "Some of these results are doubtful; see the notes after them.", "structure": {"cell": {"a": 4.432, "c": 8.874}, "sites": [["Mn", "2a", 0, 0, 0], ["Rh", "2a", 0, 0, 0.3325], ["Ge", "2a", 0, 0, 0.6649], ["O", "4c", 0.1894, 0.1894, 0.8312], ["O", "4c", 0.1971, 0.1971, 0.5055], ["O", "4c", 0.199, 0.199, 0.1593]], "relaxed_in": "r²SCAN+U (U = 1.7 eV on Mn)", "before_relaxation": {"source": "a calculated one from the Alexandria database", "space_group": "P4_2nm", "cell": {"a": 4.509, "c": 9.026}, "sites": [["Mn", "2a", 0, 0, 0], ["Rh", "2a", 0, 0, 0.3329], ["Ge", "2a", 0, 0, 0.6659], ["O", "4c", 0.1891, 0.1891, 0.8308], ["O", "4c", 0.1951, 0.1951, 0.5057], ["O", "4c", 0.1987, 0.1987, 0.1608]]}}, "values": {"formation_energy_eV_per_atom": -1.565, "energy_above_hull_meV_per_atom": 37, "band_gap_eV": 0.15, "gap_is_direct": false, "least_direct_gap_eV": 0.19, "density_g_per_cm3": 6.22, "volume_Å3_per_atom": 9.69, "magnetic_order": "ferrimagnetic", "kind_of_order_is_decided_in_this_method": true, "net_moment_μB_per_formula_unit": 2.0, "dimensions_of_bonding": 3, "is_polar": true, "nearest_neighbours_Å": {"Ge–O": 1.88, "Mn–O": 1.89, "Rh–O": 1.95}, "neighbours": {"Mn": "6 O (2 at 1.89, 2 at 1.90 and 2 at 1.91 Å) [MnO₆ octahedron, angles 77 to 100°]", "Rh": "6 O (2 at 1.95, 2 at 1.97 and 2 at 1.98 Å) [RhO₆ octahedron, angles 78 to 102°]", "Ge": "6 O (2 at 1.88 and 4 at 1.89 Å) [GeO₆ octahedron, angles 78 to 100°]", "O1": "1 Ge at 1.89 Å, 1 Mn at 1.91 Å and 1 Rh at 1.95 Å", "O2": "1 Ge at 1.88 Å, 1 Mn at 1.90 Å and 1 Rh at 1.97 Å", "O3": "1 Mn at 1.89 Å, 1 Ge at 1.89 Å and 1 Rh at 1.98 Å"}, "shortest_distances_of_other_pairs_Å": {"Rh–Ge": 2.95, "Mn–Rh": 2.95, "Mn–Ge": 2.97}, "lowest_mixture_of_other_formulas": [{"formula": "MnGeO4", "space_group": "Cmmm", "share_of_atoms": 0.667, "formation_energy_eV_per_atom": -1.877, "structure_is_by_analogy": true}, {"formula": "RhO2", "space_group": "P4_2/mnm", "share_of_atoms": 0.333, "formation_energy_eV_per_atom": -1.055, "structure_is_from": "the Materials Project"}], "energy_above_that_mixture_meV_per_atom": 37}, "notes_on_the_results": {"notes": ["Through its 6 O, Mn shares edges with 1 Rh and 1 Ge, and corners with 4 Rh and 4 Ge. Through its 6 O, Rh shares edges with 1 Mn and 1 Ge, and corners with 4 Mn and 4 Ge. Through its 6 O, Ge shares edges with 1 Mn and 1 Rh, and corners with 4 Mn and 4 Rh.", "The formation energy is relative to Mn's fitted energy, fcc Rh, diamond Ge and O₂'s fitted energy.", "Occupations of the d shells' natural orbitals, out of 1 for each spin, with U = 1.7 eV on Mn: Mn, majority 0.99 × 2, 0.98, 0.49 × 2 and minority 0.31 × 2, 0.16, 0.14, 0.08.", "The electrons with a U may settle in several states, and this is the lowest that a search found in this cell.", "The band gap is indirect, from a point near k = (0.17, 0, 0) to a point near k = (0.41, 0, 0). Both edges of the gap belong to the majority spin. The least direct gap within one spin lies at Γ. Here k is in the reciprocal axes of the conventional cell.", "The crystal has moments on Rh, which has no U, and in our tests on such compounds so narrow a gap in r²SCAN+U was typically a seventh of HSE06's."]}, "run_times": {"relaxation_and_ground_state": ["The learned potential PET-OMat, first guess at the structure, which DFT may not use (18 atoms): 13 s on 4 vCPUs (AMD EPYC).", "r²SCAN+U single point, 22 runs (18 atoms): from 13 s (36 k-points, spin-polarised, light settings) to 47 s (75 k-points, spin-polarised) on 4 vCPUs (AMD EPYC), summing to 9.1 min.", "r²SCAN+U single point, 11 runs (spin-polarised): from 13 s (36 atoms, 75 k-points, light settings) to 72 s (36 atoms, 144 k-points) on 16 vCPUs (AMD EPYC), summing to 4.7 min.", "r²SCAN+U search for the lowest filling of the orbitals, 2 runs (18 atoms, 16 k-points, spin-polarised, light settings): 13 to 30 s each on 4 vCPUs (AMD EPYC).", "r²SCAN+U relaxation, 3 runs (spin-polarised): from 19 s (18 atoms, 100 k-points, 6 steps) to 47 s (36 atoms, 64 k-points, 5 steps) on 16 vCPUs (AMD EPYC), summing to 1.7 min.", "r²SCAN+U single point with band energies, 2 runs (18 atoms, 288 k-points, spin-polarised): 16 s (bands at 17 k-points) and 31 s (bands at 93 k-points) on 16 vCPUs (AMD EPYC).", "Together these used 2.6 vCPU-hours."]}}